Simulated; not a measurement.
{"formula": "ZrMoAl", "space_group": "Amm2", "property": "orbital make-up of the electronic states", "method": {"name": "r²SCAN, with Löwdin's projections of the states", "program": "our DFT code", "known_error": "In our tests on 61 crystals, our DFT code and VASP agreed within 0.05 eV on a centre and 1 point on a share nine times in ten, but another choice of orbitals often changes a share by 10 to 60% of itself, and typically moves a centre by 0.1 eV, or by 0.3 for an early metal's d and 0.7 for a metal's p."}, "notes": ["Our DFT code projects the states on free atoms' orbitals, made orthogonal by Löwdin's method, and our own script averages over energy, so counts and shares are approximate.", "A shell's centre is the mean energy of the middle 80% of its filled states, over all its element's atoms, and its marks are the means around their 10% and 90% points. Its count includes its share of the bonds, so a formally empty shell has one too.", "Energies are from the Fermi level, and states are counted down to −17 eV. A shell may have gaps between its marks, so its centre is a mean and needn't be a level. Weight in a distant band can pull a mark far out, and the centre too.", "Densities of states are of both spins, and are converged to about 5%, except beside narrow peaks and in dips. Those at the Fermi level are averaged over about 0.1 eV, so beside a steep edge they take in its tail.", "The rest of the states lies in shells that aren't named, such as most elements' outer s, or in no orbital, as between the atoms. Most metals' empty p shells aren't projected on, so their neighbours' counts and shares take in part of that weight."], "values": {"filled_shells": {"Zr 4d": {"electrons_per_atom": 3.0, "centre_eV": -1.69, "lower_mark_eV": -4.2, "upper_mark_eV": -0.3}, "Mo 4d": {"electrons_per_atom": 5.4, "centre_eV": -2.14, "lower_mark_eV": -4.0, "upper_mark_eV": -0.7}, "Al 3p": {"electrons_per_atom": 2.3, "centre_eV": -2.98, "lower_mark_eV": -6.2, "upper_mark_eV": -0.9}}, "states_at_the_fermi_level_per_eV_per_atom": 0.85, "mean_states_per_eV_per_atom_in_ranges_from_the_fermi_level": {"−1.5 to 0 eV": 0.91, "−0.3 to 0 eV": 0.75, "0 to 0.3 eV": 0.83, "0 to 1.5 eV": 0.66}, "shares_at_the_fermi_level_percent": {"Zr 4d": 47, "Mo 4d": 30, "Al 3p": 12, "the rest": 11}, "states_at_the_fermi_level_per_eV_per_atom_of_its_element": {"Zr 4d": 1.19, "Mo 4d": 0.77, "Al 3p": 0.31}}, "structure": {"cell": {"a": 8.835, "b": 5.286, "c": 9.187}, "sites": [["Zr", "4c", 0.1853, 0, 0], ["Zr", "4c", 0.3145, 0, 0.3344], ["Mo", "2a", 0, 0, 0.5014], ["Mo", "2b", 0.5, 0, 0.8371], ["Mo", "4d", 0, 0.2431, 0.2575], ["Al", "4c", 0.2509, 0, 0.6733], ["Al", "4e", 0.5, 0.2455, 0.0826]], "relaxed_in": "r²SCAN", "starting_structure": "a calculated one from the Materials Project"}, "ground_state": {"method": "r²SCAN", "program": "our DFT code", "energy_above_hull_meV_per_atom": 22, "magnetic_order": "none"}, "notes_on_the_results": {"notes": ["Within 1.5 eV of the Fermi level the density of states, per eV and atom and averaged over about 0.1 eV, is highest (1.30) at −1.45 eV. It stays above half of that from −2.88 to +0.38 eV, which reaches beyond those 1.5 eV. Within 1.5 eV of the Fermi level it is lowest (0.44) at +0.55 eV."]}, "run_times": {"this_property": ["Our DFT code, r²SCAN single point with density of states (12 atoms, 256 k-points, 1,568-point k-mesh for the density of states): 61 s on 16 vCPUs (Intel Xeon)."]}}